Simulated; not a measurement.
{"material": "amorphous Zr₀.₇P₀.₃O₁.₈₄N₀.₂ on 4H-SiC", "family": "amorphous insulators on GaN and silicon carbide", "design": {"channel": "4H-SiC", "host": "Zr", "guest": "P", "share": 0.3, "nitrogen": 0.1}, "what": "band alignment of amorphous Zr₀.₇P₀.₃O₁.₈₄N₀.₂ on 4H-SiC(0001)", "method": "The line-up is the mean of 10 stacks in r²SCAN, and the insulator's edges are the median of 6 vibrating cells in dielectric-dependent PBE0. All were quenched with the learned potential PET-MAD. The channel's edges are HSE06's, with spin–orbit coupling. The code is our DFT code, but for the channel's lattice and spin–orbit shift and the permittivity, which are VASP's. The interfaces are abrupt, with no interlayer. A stack has a gap if r²SCAN gives it over 0.3 eV at its one k-point. The others are averaged in, and the barriers are unsound if they are the majority. The optical permittivity is from r²SCAN in VASP.", "check_against_measurements": {"summary": "Barriers for holes were compared with 18 photoemission values from three groups, mostly of simple oxides on GaN. A change of insulator within one group's values was 0.63 eV off, against 1.03 eV for predicting no change, but among the metal oxides alone it was hardly better than predicting no change. Barriers for electrons failed the same check (1.6 eV off, no better than no change), and oxynitrides, the interface's own dipole and the other properties are unchecked.", "properties": {"barrier for holes": {"bar": "missed, with an error in a change of 0.63 eV, where 0.5 was allowed and predicting no change gives 1.03", "least_change_taken_as_resolved": "0.65 eV"}}, "failed": {"barrier for electrons": "an error in a change of 1.63 eV, against a bar of 0.50 and 1.60 for predicting no change"}}, "known_limit": "Against 12 measured cases on GaN and SiC, ten of this method's conduction edges were within about 0.8 eV, as often high as low. MgO's was about 3 eV too low, and that of an oxide of Al and Ti 1.5 eV too high. So a change in the barrier for electrons between insulators was no better than predicting none.", "caveats": ["By our own rule, a cell is partly crystallised if its cations' strongest Bragg peak is over half a perfect crystal's. Glassy ones have 0.15 to 0.4 of it, and some lie between.", "The hybrid's gaps of these glasses can miss those of real films by about 2 eV either way. Silica's is 9.9 eV against a measured 8.9 (Afanas'ev and Stesmans, 2000), and MgO's barriers on GaN are 2.3 eV for holes and 0.1 for electrons, against a measured 1.2 and 2.8 (Supardan and colleagues, 2019)."], "percent_of_stacks_with_a_gap": 90.0, "channel_gap_ev": 3.137, "values": {"electron_barrier_ev": 1.14, "hole_barrier_ev": 1.692, "insulator_gap_ev": 5.969, "density_g_cm3": 3.954, "optical_permittivity": 3.561}, "standard_errors_of_sampling": {"electron_barrier_ev": 0.172, "hole_barrier_ev": 0.158, "insulator_gap_ev": 0.152, "density_g_cm3": 0.071, "optical_permittivity": 0.072}, "partly_crystallised_but_counted_with_the_rest": {"stacks": "0 of 10", "cells_of_the_glass": "0 of 6"}, "definitions": "The barrier for holes is the channel's valence edge less the insulator's, and that for electrons is the insulator's conduction edge less the channel's. By our own rule, the glass's valence edge passes over one filled level for every 20 anions, which in oxides usually puts it 0.2 to 0.7 eV under the highest, and with nitrogen can put it further. Its conduction edge passes over up to as many empty levels that are spread over fewer than ten atoms.", "run_times": ["r²SCAN and HSE06 on the channel's crystal in our DFT code (8 atoms): 8 s on 16 vCPUs (Intel Xeon).", "melt, quench and vibrations of the glass with PET-MAD, 6 runs (101 atoms): 895 to 1,616 s each on 4 vCPUs (AMD EPYC, Intel Xeon).", "r²SCAN relaxation of the glass in our DFT code, 6 runs (101 atoms): 253 to 1,035 s each on 16 vCPUs (Intel Xeon).", "levels of the glass in our DFT code, once with HSE06 and twice with dielectric-dependent PBE0, 6 runs (101 atoms): 325 to 473 s each on 16 vCPUs (Intel Xeon).", "melt and quench of the insulator on the channel with PET-MAD, 10 runs (280 atoms): 1,413 to 1,715 s each on 16 vCPUs (AMD EPYC).", "r²SCAN relaxation of the stack in our DFT code, 10 runs (376 atoms): 266 to 658 s each on 16 vCPUs (Intel Xeon)."]}